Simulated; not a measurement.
{"formula": "CrRuZn", "space_group": "I4mm", "property": "Mössbauer parameters", "of": {"nucleus": "99Ru"}, "method": {"name": "r²SCAN", "program": "dft", "known_error": "In our tests its isomer shifts missed 11 measured ones by 0.06 mm/s on average, of a range of 1.9."}, "notes": ["The parameters are for atoms at rest. Velocities are for the γ ray of 89.4 keV. The coupling is eQVzz, for the excited level's tabulated quadrupole moment Q of +231 mb (Stone, IAEA, INDC(NDS)-0833, 2021).", "The hyperfine field rests on the calculated magnetic order, leaves out its orbital and dipolar parts, which can be as large, and isn't given as a value. In our tests on two oxides, with parallel spins, it was 0.9 and 2.9 times the measured one.", "The isomer shift is against Ru metal, from the density at the nucleus by a straight line that is fitted to the measured shifts of 11 sites. Four of those are complex ions, which we calculated in salts of our own choice. We haven't compared this nucleus's calculated couplings with measured ones.", "The gradients are those of the magnetic state, whose order, uneven filling of the orbitals or slight distortion can give a site a gradient or an asymmetry that the structure's symmetry forbids.", "The remaining notes are on the crystal's structure and ground state.", "r²SCAN puts the magnetic metals Cr, Fe and Co too low in energy beside many of their compounds, so one that has been made can seem unstable, most of all where that element is among its competing phases.", "r²SCAN can give a metal moments that are too large, or that the real one lacks, and can choose the wrong order.", "r²SCAN's large moments on Cr made several metals' volumes over 5% too large in our tests."], "structure": {"cell": {"a": 3.046, "c": 8.665}, "sites": [["Cr", "2a", 0, 0, 0], ["Ru", "2a", 0, 0, 0.3431], ["Zn", "2a", 0, 0, 0.6724]], "relaxed_in": "r²SCAN", "starting_structure": "a calculated one from the Alexandria database"}, "values": {"sites": {"Ru": {"isomer_shift_mm_per_s": -0.21, "quadrupole_coupling_mm_per_s": -0.36, "Vzz_1e21_V_per_m2": -4.68, "asymmetry": 0, "Vzz_axis": "along c", "contact_hyperfine_field_T": null}}}, "ground_state": {"method": "r²SCAN", "program": "dft", "energy_above_hull_meV_per_atom": 68, "magnetic_order": "antiferromagnetic"}, "notes_on_the_results": {"notes": ["At Ru the calculation gives a contact hyperfine field of size 13.7 T.", "By Löwdin's projections, Ru's d orbitals hold 7.57 electrons, and dxy + dx²−y² − (dxz + dyz)/2 − dz² is −0.16, with z along the axis of Vzz. These counts move charge from anions to cations, so they compare only between sites with like neighbours, and to about 0.03 electron. A positive imbalance makes Vzz more positive, but uneven p orbitals, which aren't counted, often outweigh it."]}, "run_times": {"this_property": ["r²SCAN single point with electric field gradients, 2 runs (6 atoms, spin-polarised): 23 s (2,250 k-points) and 37 s (4,800 k-points) on 16 vCPUs (AMD EPYC).", "r²SCAN single point (6 atoms, 1,024 k-points, spin-polarised): 37 s on 4 vCPUs (AMD EPYC).", "Together these used 18 vCPU-minutes."]}}